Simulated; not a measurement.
{"subject": "Diffusion of Mg in place of Si, with one Si vacancy, along the Σ5 (210)[001] symmetric tilt boundary of NiSi2 (fluorite)", "series": ["Vacancies, alone or with a guest, diffusing along the Σ5 (210)[001] symmetric tilt boundary of NiSi2 (fluorite), in which the moving element changes", "Diffusion of Mg in place of Si, with one Si vacancy, along grain boundaries of NiSi2 (fluorite), in which the boundary changes"], "method": "Plane-wave PAW r²SCAN, at a cutoff of 480 eV, with no spin–orbit coupling, zero-point energy, tunnelling or entropy. The periodic cell has 252 sites and one defect, 10.8 Å from its images. Its size is fixed, as are the atoms at its second boundary, 12.9 Å away. The perfect crystal's cell has 96 sites, and meshes that are about as dense. A learned potential proposed the defect's forms and the hops between them, some of several atoms at once, within about 4.5 Å of the boundary. An optimiser of ours then relaxed on r²SCAN's forces the forms that might be lowest, and the forms and saddles of the lowest routes, aiming at 0.03 eV/Å, on 3 k-points and with a Gaussian smearing of 0.25 eV. Those runs had no spin. It passed by those of the host's hops that the potential, corrected by the case's DFT results, put about 0.3 eV or more under their route's top. Hops in which atoms pass from site to site in a ring round the cell, or that take an antisite about half its width from the rest of the defect, were left out. Each relaxed hop was traced from end to end, in steps that move no atom by more than about 1 Å, so a short one may have no points but its ends and its top. No frequencies were calculated. Each energy is a single point on 19 k-points, with a search for lower electronic states, extrapolated from a smearing of 0.15 eV. There the program solves a few k-points and interpolates to the rest, and the search's trials take a coarser mesh. The other methods are such single points on r²SCAN's deciding structures, on 19 k-points, scaled to their own volume of NiSi2: PBEsol (360 eV, lengths × 1.0007) and RPBE (360 eV, lengths × 1.0174). Lengths, charges and moments are r²SCAN's. A route is a chain of hops that carries Mg on without end, at least partly along the named direction, and its migration barrier is its highest point over that defect's lowest form. A guest and its vacancy or extra atom travel together, within about half the cell's width, so routes on which they part are left out. Of the host's atoms only Si was sent from site to site, so forms and routes with antisites weren't sought, though any that turned up count. They could raise or lower the barrier. Each migration barrier counts from the lowest state in its own cell, so where the boundary binds the mover it can have a higher one than the crystal and still carry more.", "known_errors": "In random cases without a gap, a second search, twice as hard and on another potential, changed the easiest direction's value by 0.03 eV on average (2% of the mean value), and by over 0.1 eV in 4 of 32, and the other direction's by 0.02 eV on average (1% of the mean value), and by over 0.1 eV in 3 of 32. In tests, mostly of metals' grain boundaries, a new search in a cell of about twice the area changed the easiest direction's value by 0.15 eV on average (8% of the mean value), and by over 0.1 eV in 7 of 12, and the other direction's by 0.13 eV on average (6% of the mean value), and by over 0.1 eV in 3 of 11. One ordered boundary or interface at 0 K isn't a real one, which is more disordered and has many routes. ", "lab_check": "Too few measurements could be compared to pass or fail our migration barriers in conducting compounds. The mean error of r²SCAN was 1.56 eV for 3 loosely measured activation energies of guests in films of TiN (205% of their size, with all of ours too high). Such measurements disagree widely, and a film may have open gaps between its grains.", "clean_boundary": {"method": "r²SCAN", "crystal": "fluorite", "sigma": 5, "disorientation_deg": 36.87, "energy_J_m2": 0.953, "excess_volume_A": 0.22, "roomiest_hole_radius_A": 2.45, "roomiest_hole_radius_in_the_bulk_A": 2.33, "repeat_in_coincidence_cells": 2, "found_by": "A search of 6,243 trials on interatomic potentials, ranked by the learned PET-MAD, varied the grains' slide, the boundary's number of atoms and its repeat, at the crystal's composition. r²SCAN relaxed the lowest candidates, and this is the lowest of those that ended soundly, or the simplest that ties with it. Another form lies within 3% of its energy.", "parted_faces": "That work of separation is to the faces that its cut leaves. "}, "in_the_perfect_crystal": [{"defect": "Mg in place of Si, with one Si vacancy", "searched": {"PET-MAD": {"starts": 109, "forms": 11, "paths": 28}, "r²SCAN": {"forms": 4, "paths": 2}}, "forms": [{"form": "A", "Mg": {"neighbours_A": {"Ni": [2.45, 2.45, 2.45, 2.46], "Si": [2.69, 2.7, 2.7, 2.7, 2.7, 2.7]}, "next_atom_beyond_those_A": 3.81, "Voronoi_volume_A3": 14.9, "from_the_nearest_Si_site_A": 0.0, "Bader_charge_e": 1.61}, "emptiest_Si_site_before_it_was_emptied": {"neighbours_A": {"Ni": [2.33, 2.33, 2.33, 2.33], "Si": [2.69, 2.69, 2.69, 2.69, 2.69, 2.69]}, "next_atom_beyond_those_A": 3.81, "Voronoi_volume_A3": 14.0}, "nearest_atom_to_that_site_now_A": 2.42, "Mg_to_that_A": 4.66, "over_the_lowest_form_eV": {"r²SCAN": 0.0}}, {"form": "B", "Mg": {"neighbours_A": {"Ni": [2.42, 2.46, 2.46, 2.47], "Si": [2.69, 2.69, 2.69, 2.7, 2.71, 2.71]}, "next_atom_beyond_those_A": 3.8, "Voronoi_volume_A3": 14.9, "from_the_nearest_Si_site_A": 0.02, "Bader_charge_e": 1.61}, "emptiest_Si_site_before_it_was_emptied": {"neighbours_A": {"Ni": [2.33, 2.33, 2.33, 2.33], "Si": [2.69, 2.69, 2.69, 2.69, 2.69, 2.69]}, "next_atom_beyond_those_A": 3.81, "Voronoi_volume_A3": 14.0}, "nearest_atom_to_that_site_now_A": 2.39, "Mg_to_that_A": 3.79, "over_the_lowest_form_eV": {"r²SCAN": 0.12}}, {"form": "C", "Mg": {"neighbours_A": {"Ni": [2.42, 2.42, 2.59, 2.59], "Si": [2.71, 2.71, 2.71, 2.71, 2.95]}, "next_atom_beyond_those_A": 3.53, "Voronoi_volume_A3": 17.1, "from_the_nearest_Si_site_A": 0.3, "Bader_charge_e": 1.6}, "emptiest_Si_site_before_it_was_emptied": {"neighbours_A": {"Ni": [2.33, 2.33, 2.33, 2.33], "Si": [2.69, 2.69, 2.69, 2.69, 2.69, 2.69]}, "next_atom_beyond_those_A": 3.81, "Voronoi_volume_A3": 14.0}, "nearest_atom_to_that_site_now_A": 2.39, "Mg_to_that_A": 2.39, "over_the_lowest_form_eV": {"r²SCAN": 0.19}}], "main_hops": [{"hop": 1, "between_forms": ["C", "C"], "atoms_that_move_A": [["Mg", 2.1]], "Mg_at_the_top": {"neighbours_A": {"Ni": [2.29, 2.29]}, "next_atom_beyond_those_A": 2.97, "Voronoi_volume_A3": 18.4, "Bader_charge_e": 1.61}, "top_over_its_two_ends_eV": {"r²SCAN": [0.35, 0.35]}, "top_over_the_lowest_form_eV": {"r²SCAN": 0.54}}, {"hop": 2, "between_forms": ["B", "C"], "atoms_that_move_A": [["Si", 2.51]], "Si_at_the_top": {"neighbours_A": {"Ni": [2.12, 2.13]}, "next_atom_beyond_those_A": 2.79, "Voronoi_volume_A3": 17.7, "Bader_charge_e": 0.57}, "top_over_its_two_ends_eV": {"r²SCAN": [1.26, 1.19]}, "top_over_the_lowest_form_eV": {"r²SCAN": 1.38}}], "lowest_route_in_any_direction": {"hops_in_a_repeat": 10, "repeat_A": 5.38, "highest_hop": 2, "migration_barrier_eV": {"r²SCAN": 1.38, "PBEsol": 1.25, "RPBE": 1.2}}}], "at_the_boundary": [{"defect": "Mg in place of Si, with one Si vacancy", "searched": {"PET-MAD": {"starts": 676, "forms": 383, "paths": 570}, "r²SCAN": {"forms": 34, "paths": 19, "further_tops_looked_at": 13}}, "forms": [{"form": "A", "Mg": {"height_A": 0.53, "neighbours_A": {"Ni": [2.61, 2.62, 2.83, 2.94], "Si": [2.69, 2.9, 2.91, 2.91, 3.09, 3.14]}, "next_atom_beyond_those_A": 3.29, "Voronoi_volume_A3": 19.3, "from_the_nearest_Si_site_A": 0.78, "Bader_charge_e": 1.62}, "emptiest_Si_site_before_it_was_emptied": {"height_A": 1.02, "neighbours_A": {"Ni": [2.29, 2.31, 2.47], "Si": [2.35, 2.47, 2.63, 2.66]}, "next_atom_beyond_those_A": 3.04, "Voronoi_volume_A3": 15.1}, "nearest_atom_to_that_site_now_A": 1.67, "Mg_to_that_A": 1.67, "over_the_lowest_form_eV": {"r²SCAN": 0.0}}, {"form": "B", "Mg": {"height_A": 0.85, "neighbours_A": {"Ni": [2.39, 2.42]}, "next_atom_beyond_those_A": 2.87, "Voronoi_volume_A3": 18.8, "from_the_nearest_Si_site_A": 0.92, "Bader_charge_e": 1.6}, "emptiest_Si_site_before_it_was_emptied": {"height_A": 2.36, "neighbours_A": {"Ni": [2.32, 2.33, 2.35, 2.5], "Si": [2.53, 2.58, 2.65, 2.73, 2.77, 2.81]}, "next_atom_beyond_those_A": 3.65, "Voronoi_volume_A3": 14.1}, "nearest_atom_to_that_site_now_A": 1.69, "Mg_to_that_A": 1.69, "over_the_lowest_form_eV": {"r²SCAN": 0.65}}, {"form": "C", "Mg": {"height_A": 0.2, "neighbours_A": {"Ni": [2.49, 2.67, 2.99, 3.09], "Si": [2.68, 2.76, 2.86, 2.87, 2.92, 2.98, 3.07]}, "next_atom_beyond_those_A": 3.35, "Voronoi_volume_A3": 17.8, "from_the_nearest_Si_site_A": 1.04, "Bader_charge_e": 1.62}, "emptiest_Si_site_before_it_was_emptied": {"height_A": 0.16, "neighbours_A": {"Ni": [2.28, 2.33, 2.39], "Si": [2.48, 2.56, 2.58, 2.59, 2.63, 2.89]}, "next_atom_beyond_those_A": 3.53, "Voronoi_volume_A3": 14.2}, "nearest_atom_to_that_site_now_A": 1.46, "Mg_to_that_A": 1.46, "over_the_lowest_form_eV": {"r²SCAN": 0.74}}, {"form": "D", "Mg": {"height_A": 0.24, "neighbours_A": {"Ni": [2.49, 2.5, 2.52], "Si": [2.64, 2.64, 2.65, 2.68, 2.72, 2.95]}, "next_atom_beyond_those_A": 3.44, "Voronoi_volume_A3": 16.5, "from_the_nearest_Si_site_A": 0.13, "Bader_charge_e": 1.6}, "emptiest_Si_site_before_it_was_emptied": {"height_A": 2.42, "neighbours_A": {"Ni": [2.29, 2.32, 2.34, 2.43], "Si": [2.64, 2.64, 2.65, 2.73, 2.74, 2.75]}, "next_atom_beyond_those_A": 3.61, "Voronoi_volume_A3": 14.0}, "nearest_atom_to_that_site_now_A": 2.34, "Mg_to_that_A": 3.53, "over_the_lowest_form_eV": {"r²SCAN": 1.16}}], "main_hops": [{"hop": 1, "between_forms": ["one that isn't listed", "one that isn't listed"], "atoms_that_move_A": [["Si", 3.2]], "Si_at_the_top": {"height_A": 0.91, "neighbours_A": {"Ni": [2.21, 2.48], "Si": [2.34, 2.64, 2.77], "Mg": [2.56]}, "next_atom_beyond_those_A": 2.97, "Voronoi_volume_A3": 17.0, "Bader_charge_e": 0.05}, "top_over_the_lowest_form_eV": {"r²SCAN": 1.97}}, {"hop": 2, "between_forms": ["D", "B"], "atoms_that_move_A": [["Si", 2.68], ["Mg", 0.87]], "Mg_at_the_top": {"height_A": 0.34, "neighbours_A": {"Ni": [2.47, 2.47, 2.48], "Si": [2.64, 2.66, 2.7, 2.75, 2.79, 2.82]}, "next_atom_beyond_those_A": 3.55, "Voronoi_volume_A3": 16.7, "Bader_charge_e": 1.59}, "top_over_its_two_ends_eV": {"r²SCAN": [0.83, 1.34]}, "top_over_the_lowest_form_eV": {"r²SCAN": 1.98}}, {"hop": 3, "between_forms": ["D", "C"], "atoms_that_move_A": [["Si", 2.37], ["Mg", 1.36]], "Mg_at_the_top": {"height_A": 0.12, "neighbours_A": {"Ni": [2.46, 2.56, 2.59], "Si": [2.57, 2.6, 2.65, 2.66, 2.7]}, "next_atom_beyond_those_A": 3.03, "Voronoi_volume_A3": 16.2, "Bader_charge_e": 1.6}, "top_over_its_two_ends_eV": {"r²SCAN": [0.83, 1.25]}, "top_over_the_lowest_form_eV": {"r²SCAN": 1.99}}], "lowest_route_along_[001]": {"hops_in_a_repeat": 17, "repeat_A": {"[001]": 2.69, "[1-20]": 6.02}, "highest_hop": 3, "migration_barrier_eV": {"r²SCAN": 1.99, "PBEsol": 1.87, "RPBE": 1.72}}, "lowest_route_along_[1-20]": {"hops_in_a_repeat": 17, "repeat_A": {"[001]": 2.69, "[1-20]": 6.02}, "highest_hop": 3, "migration_barrier_eV": {"r²SCAN": 1.99, "PBEsol": 1.87, "RPBE": 1.72}}}], "result": {"in the perfect crystal": {"migration_barrier_eV": {"r²SCAN": 1.38, "PBEsol": 1.25, "RPBE": 1.2}}, "along [001]": {"migration_barrier_eV": {"r²SCAN": 1.99, "PBEsol": 1.87, "RPBE": 1.72}}, "along [1-20]": {"migration_barrier_eV": {"r²SCAN": 1.99, "PBEsol": 1.87, "RPBE": 1.72}}, "segregation_energy_eV_negative_if_bound": {"r²SCAN": -0.5, "PBEsol": -0.62, "RPBE": -0.69}, "easiest_top_over_the_lowest_state_in_the_perfect_crystal_eV": {"r²SCAN": 1.48, "PBEsol": 1.25, "RPBE": 1.03}, "easiest_direction_less_the_perfect_crystal_eV": {"r²SCAN": 0.61, "PBEsol": 0.62, "RPBE": 0.52}, "agreement": "The methods agree on the sign. In r²SCAN, PBEsol and RPBE the migration barrier is higher along the boundary. They span 0.10 eV, or 16% of the largest.", "with_the_segregation_energy_counted": {"about": "That difference plus the segregation energy is the change in the activation energy of the flux that this defect carries, while it's dilute and in equilibrium with the perfect crystal. A strongly bound one soon fills its sites, and then gains less. Another defect may carry more.", "easiest_direction_less_the_perfect_crystal_eV": {"r²SCAN": 0.1, "PBEsol": 0.01, "RPBE": -0.17}, "agreement": "The methods disagree on the sign. In RPBE that flux has a lower activation energy along the boundary. In r²SCAN that flux has a higher activation energy along the boundary. In PBEsol the difference is within 0.05 eV of zero. They span 0.27 eV, or 159% of the largest."}, "log10_rates": {"about": "The common logarithm of (kT/h) exp(−E/kT), per second, with that migration barrier as E. The prefactor is assumed, and entropies and correlation are left out, so it may be off by a few powers of ten. It's for a defect that is already there.", "at_100_C": {"easiest direction": {"r²SCAN": -14.0, "PBEsol": -12.4, "RPBE": -10.3, "spread": 3.7}, "perfect crystal": {"r²SCAN": -5.7, "PBEsol": -4.0, "RPBE": -3.3, "spread": 2.4}}, "at_400_C": {"easiest direction": {"r²SCAN": -1.8, "PBEsol": -0.9, "RPBE": 0.3, "spread": 2.1}, "perfect crystal": {"r²SCAN": 2.8, "PBEsol": 3.8, "RPBE": 4.2, "spread": 1.4}}}}, "structures": {"of": "Mg in place of Si, with one Si vacancy, at the boundary, relaxed in r²SCAN", "cell_A": [[10.7722, 0.0, 0.0], [5.3861, 12.0437, 0.0], [0.0, 0.0, 25.7388]], "boundary_at_z_A": 12.87, "symbols": "Ni Ni Ni Ni Ni Ni Ni Ni Ni Ni Ni Ni Ni Ni Si Si Si Si Si Si Si Si Si Si Si Si Si Si Si Si Si Si Si Si Si Si Si Si Si Si Si Si Ni Ni Ni Ni Ni Ni Ni Ni Ni Ni Ni Ni Ni Ni Ni Ni Ni Ni Ni Ni Ni Ni Ni Ni Ni Ni Ni Ni Ni Ni Ni Ni Ni Ni Ni Ni Ni Ni Ni Ni Ni Ni Ni Ni Ni Ni Ni Ni Ni Ni Ni Ni Ni Ni Ni Ni Ni Ni Ni Ni Ni Ni Ni Ni Ni Ni Ni Ni Ni Ni Si Si Si Si Si Si Si Si Si Si Si Si Si Si Si Si Si Si Si Si Si Si Si Si Si Si Si Si Si Si Si Si Si Si Si Si Si Si Si Si Si Si Si Si Si Si Si Si Si Si Si Si Si Si Si Si Si Si Si Si Si Si Si Si Si Si Si Si Si Si Si Si Si Si Si Si Si Si Si Si Si Si Si Si Si Si Si Si Si Si Si Si Si Si Si Si Si Si Si Si Si Si Si Si Si Si Si Si Si Si Si Si Si Si Si Si Si Si Si Si Si Si Si Si Si Si Si Si Si Si Si Si Si Si Si Si Si Si Mg", "lowest_form_A": [[2.7, 5.97, 0.09], [7.93, 6.08, 0.41], [4.0, 7.81, 1.36], [-0.06, 3.63, 1.92], [2.58, 9.78, 1.99], [2.78, 9.78, 24.13], [-0.1, 3.77, 24.14], [10.78, 11.99, 0.09], [16.01, 12.1, 0.41], [12.08, 13.83, 1.36], [8.02, 9.65, 1.92], [10.65, 15.8, 1.99], [10.86, 15.8, 24.13], [7.97, 9.79, 24.14], [1.38, 4.05, 0.1], [4.01, 4.06, 0.12], [-1.51, 4.12, 0.16], [4.1, 9.95, 0.28], [1.2, 1.73, 1.26], [6.46, 7.84, 1.29], [1.62, 7.74, 1.3], [3.99, 5.5, 23.76], [6.82, 5.53, 23.78], [1.36, 5.6, 23.8], [-1.44, 5.64, 23.81], [6.92, 7.82, 24.72], [3.88, 7.79, 24.83], [2.76, 2.06, 25.24], [9.46, 10.07, 0.1], [12.09, 10.08, 0.12], [6.57, 10.14, 0.16], [12.18, 15.97, 0.28], [9.27, 7.75, 1.26], [14.54, 13.86, 1.29], [9.7, 13.76, 1.3], [12.07, 11.52, 23.76], [14.9, 11.56, 23.78], [9.44, 11.62, 23.8], [6.64, 11.66, 23.81], [15.0, 13.84, 24.72], [11.96, 13.81, 24.83], [10.84, 8.08, 25.24], [0.0, 7.23, 3.02], [5.46, 7.24, 3.22], [2.66, 4.86, 4.16], [5.41, 10.86, 4.2], [2.68, 8.4, 5.49], [0.06, 2.37, 5.52], [0.01, 5.98, 6.65], [5.39, 5.96, 6.68], [5.41, 9.58, 7.75], [2.7, 3.59, 7.8], [-0.01, 1.09, 9.07], [2.71, 7.12, 9.07], [0.02, 4.77, 10.28], [5.46, 4.7, 10.28], [2.61, 2.27, 11.28], [5.45, 8.28, 11.23], [2.76, 6.12, 12.96], [-2.7, 6.31, 13.27], [1.53, 4.27, 14.24], [5.37, 8.47, 14.84], [2.82, 2.24, 14.85], [5.4, 4.83, 15.86], [-0.05, 4.84, 16.04], [2.72, 7.19, 17.02], [-0.03, 1.2, 17.03], [2.7, 3.66, 18.34], [5.32, 9.68, 18.38], [5.37, 6.06, 19.49], [-0.01, 6.09, 19.54], [-0.03, 2.46, 20.6], [2.68, 8.45, 20.64], [5.38, 10.96, 21.9], [2.68, 4.91, 21.94], [5.38, 7.29, 23.11], [-0.04, 7.33, 23.13], [8.09, 13.25, 3.02], [13.54, 13.26, 3.23], [10.73, 10.89, 4.15], [13.49, 16.88, 4.21], [10.76, 14.42, 5.5], [8.14, 8.39, 5.52], [8.09, 12.01, 6.65], [13.46, 11.99, 6.68], [13.5, 15.61, 7.78], [10.79, 9.62, 7.77], [8.11, 7.11, 9.07], [10.78, 13.16, 9.09], [8.08, 10.75, 10.22], [13.5, 10.73, 10.26], [10.69, 8.26, 11.25], [13.56, 14.1, 11.28], [10.7, 12.03, 12.94], [5.6, 11.88, 13.23], [9.42, 10.22, 14.21], [13.47, 14.41, 14.67], [10.93, 8.32, 14.88], [13.44, 10.89, 15.89], [8.01, 10.82, 16.1], [10.8, 13.22, 16.99], [8.06, 7.22, 17.07], [10.79, 9.68, 18.36], [13.42, 15.69, 18.3], [13.44, 12.09, 19.5], [8.08, 12.12, 19.52], [8.05, 8.48, 20.62], [10.76, 14.47, 20.62], [13.46, 16.97, 21.88], [10.75, 10.93, 21.95], [13.46, 13.32, 23.11], [8.04, 13.36, 23.13], [3.98, 5.64, 2.3], [1.37, 5.44, 2.31], [-1.4, 5.47, 2.36], [6.72, 5.47, 2.43], [4.02, 9.01, 3.6], [1.34, 3.01, 3.66], [4.01, 3.03, 3.7], [-1.32, 3.02, 3.75], [1.32, 6.62, 4.84], [-1.31, 6.6, 4.84], [4.04, 6.6, 4.88], [6.77, 6.59, 4.91], [4.02, 4.21, 6.01], [4.04, 10.21, 5.99], [1.37, 4.22, 6.02], [-1.32, 4.19, 6.03], [6.76, 7.74, 7.27], [1.37, 1.75, 7.3], [4.04, 7.76, 7.27], [1.36, 7.77, 7.29], [-1.31, 5.34, 8.5], [1.33, 5.36, 8.46], [6.75, 5.32, 8.49], [4.09, 5.33, 8.51], [6.76, 8.93, 9.53], [1.31, 2.97, 9.6], [4.06, 8.95, 9.61], [1.34, 8.97, 9.64], [1.4, 6.53, 10.89], [-1.45, 6.38, 11.11], [4.04, 6.43, 10.93], [6.84, 6.42, 10.98], [1.58, 4.28, 11.97], [2.6, 9.98, 12.37], [4.03, 8.02, 12.97], [1.37, 7.98, 12.99], [6.72, 8.05, 13.06], [1.24, 2.14, 13.16], [4.15, 10.33, 14.15], [3.82, 4.3, 14.15], [1.4, 6.4, 15.15], [4.01, 6.6, 15.17], [6.75, 6.63, 15.24], [-1.33, 6.56, 15.26], [1.35, 3.06, 16.42], [4.01, 9.08, 16.55], [1.39, 9.05, 16.58], [6.7, 9.04, 16.62], [4.06, 5.42, 17.68], [6.71, 5.44, 17.67], [1.33, 5.45, 17.72], [-1.37, 5.45, 17.72], [1.36, 7.83, 18.86], [1.33, 1.86, 18.83], [4.02, 7.83, 18.87], [6.71, 7.85, 18.88], [-1.37, 4.29, 20.08], [4.0, 10.3, 20.14], [1.34, 4.28, 20.13], [4.02, 4.26, 20.14], [6.71, 6.69, 21.29], [4.04, 6.67, 21.3], [-1.35, 6.72, 21.33], [1.31, 6.7, 21.36], [-1.37, 3.1, 22.4], [4.05, 9.08, 22.42], [1.3, 3.09, 22.5], [4.04, 3.06, 22.5], [12.06, 11.66, 2.3], [9.45, 11.47, 2.31], [6.68, 11.5, 2.36], [14.8, 11.5, 2.43], [12.1, 15.04, 3.6], [9.42, 9.02, 3.66], [12.08, 9.05, 3.69], [6.76, 9.04, 3.74], [9.41, 12.65, 4.84], [6.77, 12.63, 4.84], [12.11, 12.62, 4.88], [14.85, 12.62, 4.92], [12.1, 10.24, 5.99], [12.14, 16.22, 6.02], [9.45, 10.24, 6.01], [6.76, 10.22, 6.01], [14.82, 13.79, 7.3], [9.46, 7.76, 7.29], [12.13, 13.8, 7.3], [9.44, 13.81, 7.31], [6.74, 11.38, 8.43], [9.44, 11.39, 8.44], [14.81, 11.34, 8.46], [12.15, 11.37, 8.49], [14.83, 15.01, 9.68], [9.43, 8.96, 9.57], [12.2, 14.96, 9.68], [9.44, 15.02, 9.67], [9.45, 12.55, 10.88], [6.7, 12.54, 10.89], [12.04, 12.4, 10.95], [14.97, 12.32, 10.99], [6.53, 10.23, 11.81], [9.56, 10.23, 11.94], [10.76, 15.98, 12.37], [12.01, 13.95, 12.94], [9.46, 14.0, 13.0], [15.0, 13.76, 13.01], [9.46, 8.11, 13.17], [12.37, 16.42, 14.06], [7.01, 10.22, 14.16], [11.84, 10.34, 14.17], [9.47, 12.41, 15.15], [12.07, 12.64, 15.15], [14.85, 12.63, 15.21], [6.75, 12.59, 15.29], [9.45, 9.04, 16.46], [12.14, 15.07, 16.44], [9.45, 15.06, 16.54], [14.79, 15.09, 16.44], [12.13, 11.47, 17.7], [14.78, 11.48, 17.71], [9.44, 11.48, 17.74], [6.69, 11.48, 17.76], [9.44, 13.87, 18.84], [9.42, 7.86, 18.86], [12.09, 13.86, 18.84], [14.79, 13.89, 18.82], [6.72, 10.32, 20.12], [12.1, 16.31, 20.1], [9.42, 10.3, 20.14], [12.1, 10.29, 20.16], [14.79, 12.72, 21.29], [12.11, 12.7, 21.3], [6.73, 12.75, 21.32], [9.39, 12.73, 21.36], [6.7, 9.12, 22.41], [12.13, 15.1, 22.42], [9.38, 9.11, 22.5], [12.12, 9.08, 22.51], [-0.95, 4.37, 13.4]], "top_of_the_easiest_route_A": [[2.7, 5.97, 0.09], [7.93, 6.08, 0.41], [4.0, 7.81, 1.36], [-0.06, 3.63, 1.92], [2.58, 9.78, 1.99], [2.78, 9.78, 24.13], [-0.1, 3.77, 24.14], [10.78, 11.99, 0.09], [16.01, 12.1, 0.41], [12.08, 13.83, 1.36], [8.02, 9.65, 1.92], [10.65, 15.8, 1.99], [10.86, 15.8, 24.13], [7.97, 9.79, 24.14], [1.38, 4.05, 0.1], [4.01, 4.06, 0.12], [-1.51, 4.12, 0.16], [4.1, 9.95, 0.28], [1.2, 1.73, 1.26], [6.46, 7.84, 1.29], [1.62, 7.74, 1.3], [3.99, 5.5, 23.76], [6.82, 5.53, 23.78], [1.36, 5.6, 23.8], [-1.44, 5.64, 23.81], [6.92, 7.82, 24.72], [3.88, 7.79, 24.83], [2.76, 2.06, 25.24], [9.46, 10.07, 0.1], [12.09, 10.08, 0.12], [6.57, 10.14, 0.16], [12.18, 15.97, 0.28], [9.27, 7.75, 1.26], [14.54, 13.86, 1.29], [9.7, 13.76, 1.3], [12.07, 11.52, 23.76], [14.9, 11.56, 23.78], [9.44, 11.62, 23.8], [6.64, 11.66, 23.81], [15.0, 13.84, 24.72], [11.96, 13.81, 24.83], [10.84, 8.08, 25.24], [0.01, 7.22, 3.01], [5.46, 7.23, 3.22], [2.66, 4.86, 4.14], [5.41, 10.85, 4.19], [2.68, 8.39, 5.48], [0.06, 2.36, 5.49], [0.02, 5.96, 6.62], [5.4, 5.94, 6.66], [5.42, 9.57, 7.73], [2.73, 3.56, 7.74], [0.03, 1.08, 9.01], [2.72, 7.09, 9.03], [0.06, 4.7, 10.19], [5.41, 4.67, 10.24], [2.63, 2.21, 11.25], [5.41, 8.27, 11.19], [2.7, 6.02, 12.91], [-2.4, 5.81, 12.85], [1.38, 4.21, 14.21], [5.32, 8.48, 14.84], [2.83, 2.24, 14.87], [5.37, 4.84, 15.88], [-0.03, 4.75, 16.08], [2.72, 7.18, 17.06], [-0.02, 1.2, 17.08], [2.71, 3.66, 18.36], [5.31, 9.69, 18.4], [5.37, 6.06, 19.52], [-0.01, 6.08, 19.56], [-0.03, 2.47, 20.62], [2.67, 8.44, 20.65], [5.37, 10.96, 21.9], [2.68, 4.9, 21.96], [5.38, 7.29, 23.11], [-0.04, 7.33, 23.14], [8.09, 13.25, 3.01], [13.54, 13.25, 3.22], [10.74, 10.88, 4.14], [13.49, 16.87, 4.19], [10.77, 14.4, 5.48], [8.15, 8.39, 5.48], [8.1, 11.99, 6.63], [13.46, 11.96, 6.66], [13.49, 15.59, 7.75], [10.78, 9.59, 7.77], [8.12, 7.08, 9.0], [10.77, 13.12, 9.08], [8.07, 10.72, 10.24], [13.5, 10.73, 10.24], [10.81, 8.28, 11.22], [13.57, 14.21, 11.23], [10.74, 12.05, 13.02], [5.47, 12.11, 13.33], [9.31, 10.01, 14.2], [13.46, 14.46, 14.79], [11.09, 8.32, 14.93], [13.44, 10.91, 15.91], [8.01, 10.83, 16.09], [10.77, 13.21, 17.0], [8.04, 7.24, 17.14], [10.78, 9.69, 18.39], [13.39, 15.68, 18.36], [13.43, 12.09, 19.52], [8.07, 12.11, 19.54], [8.06, 8.48, 20.65], [10.75, 14.47, 20.64], [13.46, 16.97, 21.9], [10.75, 10.93, 21.96], [13.46, 13.32, 23.11], [8.04, 13.36, 23.13], [3.98, 5.64, 2.28], [1.37, 5.44, 2.3], [-1.4, 5.47, 2.36], [6.72, 5.47, 2.42], [4.02, 9.01, 3.59], [1.34, 3.0, 3.64], [4.01, 3.02, 3.69], [-1.32, 3.01, 3.73], [1.33, 6.61, 4.82], [-1.31, 6.59, 4.83], [4.04, 6.59, 4.87], [6.78, 6.59, 4.89], [4.04, 4.2, 5.97], [4.05, 10.19, 5.98], [1.38, 4.2, 5.99], [-1.32, 4.18, 6.0], [6.76, 7.74, 7.24], [1.39, 1.73, 7.24], [4.05, 7.75, 7.25], [1.36, 7.76, 7.27], [-1.31, 5.33, 8.43], [1.37, 5.34, 8.4], [6.74, 5.3, 8.47], [4.08, 5.31, 8.48], [6.77, 8.89, 9.54], [1.38, 2.92, 9.53], [4.05, 8.94, 9.58], [1.39, 8.96, 9.59], [1.41, 6.5, 10.87], [-1.35, 6.52, 10.89], [4.04, 6.42, 10.92], [6.83, 6.39, 10.9], [-1.42, 4.09, 11.77], [1.52, 4.2, 11.94], [2.6, 9.95, 12.34], [4.03, 7.98, 12.96], [1.39, 7.94, 13.01], [1.34, 2.07, 13.15], [4.12, 10.36, 14.15], [-1.17, 4.28, 14.18], [3.78, 4.3, 14.17], [1.41, 6.36, 15.16], [4.0, 6.61, 15.2], [6.75, 6.68, 15.33], [1.39, 3.02, 16.47], [4.0, 9.08, 16.57], [1.41, 9.07, 16.65], [6.68, 9.03, 16.62], [4.06, 5.43, 17.71], [6.71, 5.46, 17.7], [1.32, 5.45, 17.74], [-1.38, 5.47, 17.71], [1.34, 7.83, 18.88], [1.34, 1.85, 18.87], [4.01, 7.83, 18.89], [6.7, 7.87, 18.9], [-1.37, 4.3, 20.09], [3.99, 10.3, 20.15], [1.34, 4.28, 20.15], [4.02, 4.26, 20.16], [6.71, 6.69, 21.3], [4.03, 6.66, 21.31], [-1.35, 6.72, 21.34], [1.31, 6.69, 21.37], [-1.38, 3.11, 22.41], [4.05, 9.08, 22.43], [1.3, 3.09, 22.5], [4.04, 3.05, 22.51], [12.06, 11.66, 2.29], [9.45, 11.46, 2.3], [6.68, 11.49, 2.35], [14.8, 11.49, 2.42], [12.1, 15.03, 3.59], [9.42, 9.02, 3.64], [12.09, 9.04, 3.68], [6.76, 9.03, 3.73], [9.41, 12.64, 4.83], [6.77, 12.61, 4.83], [12.12, 12.61, 4.87], [14.84, 12.6, 4.89], [12.1, 10.22, 5.98], [12.13, 16.21, 5.99], [9.46, 10.22, 6.0], [6.76, 10.2, 5.99], [14.83, 13.75, 7.23], [9.46, 7.75, 7.25], [12.12, 13.77, 7.28], [9.45, 13.77, 7.28], [6.77, 11.34, 8.42], [9.42, 11.36, 8.45], [14.82, 11.33, 8.45], [12.15, 11.35, 8.49], [14.84, 14.93, 9.52], [9.43, 8.93, 9.61], [12.15, 14.94, 9.63], [9.43, 14.97, 9.62], [9.49, 12.45, 10.94], [6.68, 12.51, 10.86], [12.09, 12.42, 10.94], [14.93, 12.38, 10.94], [6.38, 10.3, 11.83], [9.57, 10.09, 11.98], [10.73, 15.99, 12.37], [12.09, 14.0, 12.96], [9.46, 13.98, 12.99], [14.91, 14.02, 13.06], [9.31, 7.46, 14.11], [12.31, 16.46, 14.1], [6.85, 10.29, 14.2], [11.86, 10.31, 14.16], [9.47, 12.36, 15.12], [12.06, 12.63, 15.16], [14.83, 12.65, 15.26], [6.74, 12.6, 15.32], [9.45, 8.99, 16.44], [12.09, 15.08, 16.51], [9.45, 15.06, 16.56], [14.76, 15.07, 16.59], [12.11, 11.47, 17.72], [14.77, 11.49, 17.72], [9.42, 11.45, 17.74], [6.69, 11.47, 17.78], [9.43, 13.85, 18.85], [9.42, 7.86, 18.87], [12.07, 13.85, 18.86], [14.78, 13.88, 18.88], [6.72, 10.31, 20.13], [12.09, 16.31, 20.14], [9.42, 10.3, 20.16], [12.1, 10.28, 20.18], [14.78, 12.72, 21.3], [12.1, 12.7, 21.32], [6.73, 12.75, 21.33], [9.39, 12.72, 21.37], [6.7, 9.13, 22.42], [12.13, 15.1, 22.42], [9.38, 9.11, 22.51], [12.12, 9.07, 22.52], [7.06, 8.0, 12.99]]}, "run_times": ["search for forms and paths on the learned potential PET-MAD (251 atoms): 13,471 s on 16 vCPUs (Intel Xeon).", "r²SCAN relaxations of forms, paths and saddles in the DFT code, 21 runs (251 atoms): 11 to 139 s each on one H100.", "force constants on the learned potential PET-MAD, from which DFT's optimiser starts, 14 runs (251 atoms): 169 to 1,127 s each on 8 vCPUs (AMD EPYC, Intel Xeon).", "search for forms and paths on the learned potential PET-MAD, 17 runs (95 to 251 atoms): 2 to 771 s each on 8 vCPUs (AMD EPYC, Intel Xeon).", "r²SCAN single point, with a search for lower electronic states, in the DFT code, 7 runs (251 atoms): 58 to 66 s each on one H100.", "PBEsol stresses of the perfect crystal, for its lattice, in the DFT code (3 atoms): 6 s on 16 vCPUs (AMD EPYC).", "PBEsol single point, with a search for lower electronic states, in the DFT code, 3 runs (251 atoms): 29 to 36 s each on one H100.", "RPBE stresses of the perfect crystal, for its lattice, in the DFT code (3 atoms): 6 s on 16 vCPUs (AMD EPYC).", "RPBE single point, with a search for lower electronic states, in the DFT code, 3 runs (251 atoms): 31 to 37 s each on one H100.", "r²SCAN single point, with a search for lower electronic states, in the DFT code (252 atoms): 59 s on one H200.", "PBEsol single point, with a search for lower electronic states, in the DFT code (252 atoms): 736 s on 16 vCPUs (AMD EPYC).", "RPBE single point, with a search for lower electronic states, in the DFT code (252 atoms): 974 s on 16 vCPUs (AMD EPYC).", "r²SCAN relaxations of forms, paths and saddles in the DFT code, 5 runs (95 atoms): 194 to 307 s each on 8 vCPUs (AMD EPYC 9755).", "r²SCAN single point, with a search for lower electronic states, in the DFT code, 6 runs (95 to 96 atoms): 488 to 609 s each on 8 vCPUs (AMD EPYC, AMD EPYC 9755).", "PBEsol single point, with a search for lower electronic states, in the DFT code, 3 runs (95 to 96 atoms): 212 to 274 s each on 8 vCPUs (AMD EPYC, AMD EPYC 9755).", "RPBE single point, with a search for lower electronic states, in the DFT code, 3 runs (95 to 96 atoms): 197 to 299 s each on 8 vCPUs (AMD EPYC, AMD EPYC 9755)."]}